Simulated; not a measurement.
{"formula": "Sc3TlC", "space_group": "Pm-3m", "property": "Seebeck coefficient against doping and temperature", "of": {"carriers": "holes"}, "method": {"name": "Boltzmann equation at a constant relaxation time, on HSE06's bands with spin–orbit coupling, as our own script fitted them to its levels and r²SCAN's", "program": "The DFT code and BoltzTraP2 26.3.1", "known_error": "In our tests on five undoped semimetals at 300 K, it had the wrong sign in two, and missed the measured coefficients by 8 to 79 μV/K, while it gave another, Fe₂VAl, a false gap of about 1 eV. In later tests with the DFT code on ScAs and WSi₂, whose bands overlap by over 1 eV, it had the right signs, and missed their small coefficients by up to 7 μV/K. In our tests on 16 doped crystals with gaps under 1 eV in r²SCAN, it missed 66 measured coefficients by 20 μV/K in the median, and nine in ten by under 70."}, "notes": ["BoltzTraP2 interpolated the bands from 85 k-points that symmetry leaves distinct, and misses further points near the edges by about 1 meV.", "Each mass is that of one parabolic band with as many holes and the same conductivity or Seebeck coefficient. Those are of the holes alone, and count the undoped crystal's own among them.", "While one sign of carrier conducts, the coefficient depends on how the relaxation time changes with energy, and not on its length. The second set of values has scattering in proportion to the density of states, which in doped crystals missed measurements by more, nearly always falling short, and sometimes had the wrong sign. Among undoped semimetals it had the measured sign in CoSi, NbP, NbAs, TaAs and ScAs, but on r²SCAN's bands not in Fe₂VAl.", "Doping only moves the Fermi level in the static crystal's bands, which is crude at 10²¹ per cm³. Phonon drag and polarons are left out, and whether the crystal can be so doped or so heated isn't calculated."], "caution": "Some of these results are doubtful; see the notes after them.", "structure": {"cell": {"a": 4.536}, "sites": [["Sc", "3c", 0, 0.5, 0.5], ["Tl", "1a", 0, 0, 0], ["C", "1b", 0.5, 0.5, 0.5]], "relaxed_in": "r²SCAN", "starting_structure": "a calculated one from the Materials Project"}, "values": {"net_doping_per_cm3": [1e+18, 1e+19, 1e+20, 1e+21], "seebeck_coefficient_microvolt_per_K": {"300 K": [-42, -35, 54, 40], "600 K": [-9, -4, 53, 75], "900 K": [10, 14, 48, 100]}, "seebeck_coefficient_with_scattering_by_density_of_states_microvolt_per_K": {"300 K": [24, 24, 13, 23], "600 K": [23, 24, 23, 35], "900 K": [28, 28, 31, 40]}, "conductivity_over_relaxation_time_1e18_per_ohm_m_s": {"300 K": [5.6, 5.4, 6.2, 38], "600 K": [8.5, 8.4, 9.0, 38], "900 K": [13, 13, 13, 37]}, "undoped_seebeck_coefficient_microvolt_per_K": {"300 K": -43, "600 K": -10, "900 K": 10}, "undoped_seebeck_coefficient_with_scattering_by_density_of_states_microvolt_per_K": {"300 K": 24, "600 K": 23, "900 K": 28}, "undoped_conductivity_over_relaxation_time_1e18_per_ohm_m_s": {"300 K": 5.6, "600 K": 8.5, "900 K": 13}, "undoped_carriers_of_each_sign_per_cm3": {"300 K": 4e+19, "600 K": 8.5e+19, "900 K": 1.6e+20}, "fermi_level_below_the_valence_band_top_eV": {"300 K": [0.11, 0.12, 0.18, 0.41], "600 K": [0.13, 0.13, 0.17, 0.4], "900 K": [0.14, 0.14, 0.17, 0.38]}, "conductivity_mass_in_electron_masses": {"300 K": [0.42, 0.43, 0.51, 0.73], "600 K": [0.53, 0.54, 0.57, 0.74], "900 K": [0.63, 0.63, 0.65, 0.77]}, "seebeck_mass_in_electron_masses": {"300 K": [0.41, 0.42, 0.61, 1.3], "600 K": [0.69, 0.7, 0.8, 1.3], "900 K": [0.94, 0.95, 1.0, 1.3]}, "highest_power_factor_over_relaxation_time_1e10_W_per_m_K2_s": {"300 K": 7.0, "600 K": 22, "900 K": 37}, "doping_at_that_power_factor_per_cm3": {"300 K": 6e+20, "600 K": 8e+20, "900 K": 1e+21}, "seebeck_coefficient_at_that_power_factor_microvolt_per_K": {"300 K": 53, "600 K": 84, "900 K": 100}, "with_a_coefficient_of_at_least_100_microvolt_per_K": {"highest_power_factor_over_relaxation_time_1e10_W_per_m_K2_s": {"600 K": 18}, "doping_at_that_power_factor_per_cm3": {"600 K": 4e+20}, "seebeck_coefficient_at_that_power_factor_microvolt_per_K": {"600 K": 100}}, "overlap_of_these_bands_eV": 0.14}, "ground_state": {"method": "r²SCAN", "program": "dft", "energy_above_hull_meV_per_atom": 0, "magnetic_order": "none"}, "notes_on_the_results": {"notes": ["The bands are r²SCAN's, corrected by a fit to HSE06's own levels at 42 k-points. Near the edges the fit misses a point that is left out of it by about 4 meV, on average.", "The bands have an overlap of 0.14 eV, against an overlap of 0.06 eV in r²SCAN with spin–orbit coupling. A narrow gap or an overlap can change much with the method, and these results with it.", "Within 0.3 eV of their top, the valence bands have maxima at Γ (one valley) and at Γ (one valley, 0.29 eV lower).", "If the real crystal has a gap, even HSE06 may leave it too narrow or closed, since the structure was relaxed without one, which can move the bonds that set it.", "The undoped crystal's own electrons and holes change the coefficient by 10 μV/K or more up to 10²⁰ per cm³ at 300 K, up to 10²⁰ at 600 K and up to 10²⁰ at 900 K, and the second set's often at heavier doping and lower temperature too. Those values, of which some even have their sign reversed, hang on the overlap, and on giving electrons and holes the same relaxation time.", "The undoped values hang on the overlap, and the coefficient above all on the assumption that electrons and holes have the same relaxation time. At 300 and 600 K the two sets disagree even in its sign, so the bands alone don't settle it.", "The highest power factor is sought among the dopings of 10¹⁷ to 10²¹ per cm³ that give the coefficient the carriers' own sign, and leave the Fermi level within 0.5 eV of the overlap. At 900 K it is still rising at one of those limits. At 300 and 600 K its coefficient is under 100 μV/K in size, so the carriers' own conduction of heat would leave a poor thermoelectric.", "The remaining notes are on the crystal's structure and ground state.", "The ground state's bands, in r²SCAN, touch or overlap only slightly, and that functional can close a real gap."]}, "run_times": {"this_property": ["r²SCAN+SOC single point with band energies, 4 runs (5 atoms, 9×9×9 k-mesh): from 12 s to 18 s (both of those: bands at 28 k-points) on 4 vCPUs (AMD EPYC), summing to 59 s.", "r²SCAN+SOC single point with band energies (5 atoms, 9×9×9 k-mesh, bands at 48 k-points): 9 s on 16 vCPUs (AMD EPYC).", "Gaussian-process model of a hybrid's correction to the bands, 3 runs: 1 s each on 4 vCPUs, summing to 3 s.", "HSE06+SOC single point with band energies, 2 runs (5 atoms, 5×5×5 k-mesh, light settings): 28 s (bands at 18 k-points) and 34 s (bands at 14 k-points) on 16 vCPUs (AMD EPYC).", "BoltzTraP2, band interpolation and Boltzmann transport (5 atoms, 5 bands, 85 irreducible k-points): 7 s on 4 vCPUs (Intel Xeon).", "BoltzTraP2, band interpolation and search for valleys (5 atoms, 5 bands, 85 irreducible k-points): 11 s on 4 vCPUs (Intel Xeon).", "Together these used 24 vCPU-minutes."]}}